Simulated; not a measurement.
{"formula": "As2Se3", "space_group": "P2_1/c", "property": "a dopant's or impurity's charge states, levels and formation energy", "of": {"defect": "W on As's site", "site": ["As", "4e", 0.108, 0.1757, 0.4892]}, "series": ["Guests on As's site in As2Se3 (P2_1/c)", "W on As's site in different crystals"], "results": {"r²SCAN+rVV10": {"method": {"name": "r²SCAN+rVV10 supercell at one k-point, searched from several starting structures in PBEsol, corrected for its size, and set against HSE06's band edges, with the energies of the states that are stable or nearly so from a larger supercell of 120 atoms at four k-points", "program": "VASP 6.6.1 for the supercells and the alignment of the band edges, and our DFT code for the host's permittivities, gap in HSE06 and competing phases, with our own scripts for the search, the relaxations and the size correction", "known_error": "As it's run here, against 33 measured levels of 4d and 5d metals on a site (21 in Si or Ge), this method was 0.18 eV off on average, or 14% of the gap (35% at worst), and mostly too high, where guessing mid-gap is 26% off. Any that it didn't find in the gap (5) count as at its edge. That passed our mark. The tests of the method as it's run here weren't blind: the calculation, and our rules for which values count, were refined after results on those cases had been seen, though nothing was fitted to them. Formation energies were checked only for 8 interstitial 3d metals in Si, and were 0.43 eV (16%) from measured ones on average, and mostly too low.", "formation_energies": "They are VASP's, all lowered by 0.01 eV, which is our DFT code's difference from it on single points at a charge of 0, each with its own elements. That is because VASP's PAW files here are lighter."}, "values": {"host_band_gap_in_HSE06_eV": 2.0, "stable_charges": [3, 2, 0, -1, -3], "further_charges_may_be_stable": true, "transition_levels": [{"charges": "+3/+2", "above_valence_band_eV": 0.08, "below_conduction_band_eV": 1.91}, {"charges": "+2/0", "above_valence_band_eV": 0.63, "below_conduction_band_eV": 1.37}, {"charges": "0/-1", "above_valence_band_eV": 1.38, "below_conduction_band_eV": 0.62}, {"charges": "-1/-3", "above_valence_band_eV": 1.96, "below_conduction_band_eV": 0.04}], "formation_energy_with_fermi_level_at_valence_band_top_eV": {"+3": 1.81, "+2": 1.9, "+1": 2.55, "0": 3.15, "-1": 4.53, "-2": 6.61, "-3": 8.45}, "formation_energy_with_fermi_level_in_mid_gap_eV": 3.15, "growth_for_these_energies": {"favours_the_defect": "most", "chemical_potentials_from_elements_at_0_K_eV": {"W": -1.38, "As": 0.0}, "in_equilibrium_with": ["elemental As", "solid WSe₂ from the Materials Project"]}, "unpaired_electrons": {"+3": 0, "+2": 1, "0": 1, "-1": null, "-3": 0}, "capture_of_a_carrier": {"check_of_the_relaxation_energy": {"method": "r²SCAN+rVV10 in VASP, on its own structures, corrected for each cell's size", "in_the_first_supercell_at_one_k_point_eV": 0.38, "in_120_atoms_with_four_k_points_eV": 0.37}, "charge_before": 2, "captures": "electron", "zero_phonon_line_eV": 1.35, "relaxation_energy_eV": 0.38, "mean_phonon_energy_meV": null, "huang_rhys_factor": null, "classical_barrier_to_nonradiative_capture_eV": null, "emission_peak_if_radiative_eV": 0.97, "emission_width_at_300_K_eV": null}}, "bader_charges": {"method": "Bader's partition of r²SCAN+rVV10's density in our DFT code, on VASP's structures and spins, in units of e. They are usually much smaller than formal charges.", "by_the_cell's_charge": {"+3": {"guest": 1.46, "atom_that_it_replaces": 0.53, "nearest_neighbours": [{"element": "Se", "count": 5, "mean_charge": -0.36, "in_the_perfect_crystal": -0.37}]}, "+2": {"guest": 1.39, "atom_that_it_replaces": 0.53, "nearest_neighbours": [{"element": "Se", "count": 5, "mean_charge": -0.4, "in_the_perfect_crystal": -0.37}]}, "0": {"guest": 1.32, "atom_that_it_replaces": 0.53, "nearest_neighbours": [{"element": "As", "count": 1, "mean_charge": 0.26, "in_the_perfect_crystal": 0.55}, {"element": "Se", "count": 5, "mean_charge": -0.48, "in_the_perfect_crystal": -0.37}]}, "−1": {"guest": 1.31, "atom_that_it_replaces": 0.53, "nearest_neighbours": [{"element": "As", "count": 1, "mean_charge": 0.24, "in_the_perfect_crystal": 0.55}, {"element": "Se", "count": 5, "mean_charge": -0.49, "in_the_perfect_crystal": -0.37}]}, "−3": {"guest": 1.22, "atom_that_it_replaces": 0.53, "nearest_neighbours": [{"element": "As", "count": 1, "mean_charge": 0.19, "in_the_perfect_crystal": 0.55}, {"element": "Se", "count": 5, "mean_charge": -0.53, "in_the_perfect_crystal": -0.37}]}}}, "second_code": {"method": "Our DFT code repeated the stable states in r²SCAN+rVV10 as single points on VASP's structures and spins, with its own PAW files and its own energies of the elements. It then searched each for a lower electronic state, with the spin free and the atoms held. The structures, the band edges, any change in a larger supercell and any hydrogen-like estimate are taken from the first calculation, so those aren't checked.", "levels_above_valence_band": {"(+3/+2)": {"VASP_eV": 0.08, "dft_eV": 0.07, "difference_as_percent_of_the_gap": -0.5}, "(+2/0)": {"VASP_eV": 0.63, "dft_eV": 0.63, "difference_as_percent_of_the_gap": 0.3}, "(0/−1)": {"VASP_eV": 1.38, "dft_eV": 1.38, "difference_as_percent_of_the_gap": 0.2}, "(−1/−3)": {"VASP_eV": 1.96, "dft_eV": 1.98, "difference_as_percent_of_the_gap": 1.2}}, "formation_energy_from_the_elements_in_mid_gap": {"VASP_eV": 1.78, "dft_eV": 1.77, "difference_as_percent": -0.5}, "search_by_charge": {"+3": "It found no state more than 0.05 eV lower.", "+2": "It found no state more than 0.05 eV lower.", "0": "It found no state more than 0.05 eV lower.", "−1": "It found no state more than 0.05 eV lower.", "−3": "It found no state more than 0.05 eV lower."}}, "g0w0": {"method": "Our DFT code ran G₀W₀ from r²SCAN, without spin–orbit coupling, on the host's own cell, with a k-mesh of 4×2×2, and on the defect's closed shells, with the supercell's 60 sites and one k-point. A closed shell's quasiparticle gives the level with the atoms held, and our own code corrects that for the cell's size, taking its charge as a point. VASP's energy of the relaxation that follows is added where an electron leaves, and subtracted where one arrives. A level that takes several electrons at once is the mean of its steps. These levels weren't converged in the cell's size or checked against measurements, and a d or f level can depend strongly on the functional from which G₀W₀ starts.", "host's_gap_eV": 2.13, "levels": {"(+3/+2)": {"r²SCAN+rVV10's_level_as_percent_of_HSE06's_gap": 4, "G₀W₀'s_level_above_its_valence_band_eV": 0.11, "as_percent_of_its_gap": 5, "steps": [{"from_charge": 3, "to_charge": 2, "G₀W₀'s_level_with_the_atoms_held_eV": 0.18, "r²SCAN+rVV10's_relaxation_energy_eV": 0.16, "change_in_a_larger_supercell_eV": 0.08}]}}}}, "HSE06": {"method": {"name": "HSE06 supercell at one k-point, with the atoms relaxed from where r²SCAN+rVV10 left them after a search in PBEsol, and corrected for its size, with r²SCAN+rVV10's changes of energy in a larger supercell of 120 atoms at four k-points", "program": "Our DFT code, after the semilocal runs in VASP 6.6.1, with our own scripts for the search, the relaxations and the size correction", "known_error": "As it's run here, against 33 measured levels of 4d and 5d metals on a site (21 in Si or Ge), this method was 0.12 eV off on average, or 10% of the gap (32% at worst), and mostly too high, where guessing mid-gap is 26% off. Any that it didn't find in the gap (6) count as at its edge. That passed our mark. The tests of the method as it's run here weren't blind: the calculation, and our rules for which values count, were refined after results on those cases had been seen, though nothing was fitted to them."}, "values": {"host_band_gap_eV": 2.04, "stable_charges": [2, 1, 0, -1], "transition_levels": [{"charges": "+2/+1", "above_valence_band_eV": 0.59, "below_conduction_band_eV": 1.45}, {"charges": "+1/0", "above_valence_band_eV": 0.72, "below_conduction_band_eV": 1.32}, {"charges": "0/-1", "above_valence_band_eV": 1.43, "below_conduction_band_eV": 0.61}], "capture_of_a_carrier": {"check_of_the_relaxation_energy": {"method": "r²SCAN+rVV10 in VASP, on its own structures, corrected for each cell's size", "in_the_first_supercell_at_one_k_point_eV": 0.74, "in_120_atoms_with_four_k_points_eV": 0.84}, "charge_before": 1, "captures": "electron", "zero_phonon_line_eV": 1.32, "relaxation_energy_eV": 0.84, "mean_phonon_energy_meV": null, "huang_rhys_factor": null, "classical_barrier_to_nonradiative_capture_eV": null, "emission_peak_if_radiative_eV": null, "emission_width_at_300_K_eV": null}}}, "DD-RSH-CAM": {"method": {"name": "DD-RSH-CAM supercell at one k-point, with the atoms relaxed from where r²SCAN+rVV10 left them after a search in PBEsol, and corrected for its size, with r²SCAN+rVV10's changes of energy in a larger supercell of 120 atoms at four k-points", "program": "Our DFT code, after the semilocal runs in VASP 6.6.1, with our own scripts for the search, the relaxations and the size correction", "known_error": "As it's run here, against 31 measured levels of 4d and 5d metals on a site (21 in Si or Ge), this method was 0.17 eV off on average, or 13% of the gap (32% at worst), and mostly too high, where guessing mid-gap is 25% off. Any that it didn't find in the gap (6) count as at its edge. That passed our mark. It gave no value for 2 more. The tests of the method as it's run here weren't blind: the calculation, and our rules for which values count, were refined after results on those cases had been seen, though nothing was fitted to them."}, "values": {"host_band_gap_eV": 2.16, "stable_charges": [2, 1, 0, -1], "transition_levels": [{"charges": "+2/+1", "above_valence_band_eV": 0.57, "below_conduction_band_eV": 1.59}, {"charges": "+1/0", "above_valence_band_eV": 0.87, "below_conduction_band_eV": 1.29}, {"charges": "0/-1", "above_valence_band_eV": 1.5, "below_conduction_band_eV": 0.65}], "capture_of_a_carrier": {"check_of_the_relaxation_energy": {"method": "r²SCAN+rVV10 in VASP, on its own structures, corrected for each cell's size", "in_the_first_supercell_at_one_k_point_eV": 0.74, "in_120_atoms_with_four_k_points_eV": 0.84}, "charge_before": 1, "captures": "electron", "zero_phonon_line_eV": 1.29, "relaxation_energy_eV": 0.77, "mean_phonon_energy_meV": null, "huang_rhys_factor": null, "classical_barrier_to_nonradiative_capture_eV": null, "emission_peak_if_radiative_eV": 0.53, "emission_width_at_300_K_eV": null}}}}, "agreement": "The functionals r²SCAN+rVV10, HSE06 and DD-RSH-CAM agree that this defect can turn positive (a donor level) or negative (an acceptor level), but not on its charges: in r²SCAN+rVV10 it is stable at a charge of +3, +2, 0, −1 and −3; in HSE06 and DD-RSH-CAM at +2, +1, 0 and −1. A level counts here however deep it is, and needn't dope the crystal. Further charges may be stable in r²SCAN+rVV10. Of the levels that can be compared, (+1/0) differs most: HSE06 and DD-RSH-CAM put it 35% and 40% of the way up their gaps, and differ by 5% of the gap. These results aren't independent: the hybrids start from r²SCAN+rVV10's structures and spins, or from each other's, and try no other charge, and r²SCAN+rVV10 takes HSE06's band edges.", "formation_energy_from_the_elements_in_mid_gap": {"about": "The guest comes from its element at 0 K, and any atom that it replaces returns to its own, so no compound limits their chemical potentials. The Fermi level is in the middle of HSE06's gap, and each method has its own lowest charge there. The elements have r²SCAN's structures and magnetic orders in each method, but for weak moments and moves worth under 0.05 eV, and any change that r²SCAN found in a larger supercell is added in each. Unless it's noted otherwise, the r²SCAN and rev-vdW-DF2 values are VASP's, shifted by our DFT code's difference from it on single points in r²SCAN. The HSE06 value comes from the same code and supercells as its levels, with no dispersion forces. The rev-vdW-DF2 value comes from single points in VASP on r²SCAN's structures and spins, at each charge within 0.5 eV of the lowest in r²SCAN. HSE06's and rev-vdW-DF2's formation energies haven't been checked against measurements. HSE06's value rests on elemental W, and a hybrid is poorly suited to a metal with partly filled d bands.", "r²SCAN+rVV10": {"program": "VASP, shifted towards our DFT code", "charge": 0, "energy_eV": 1.77}, "HSE06": {"program": "our DFT code", "charge": 0, "energy_eV": 1.73, "by_charge_with_fermi_level_at_valence_band_top_eV": {"+2": 0.42, "+1": 1.01, "0": 1.73, "−1": 3.16}}, "rev-vdW-DF2": {"program": "VASP, shifted towards our DFT code", "charge": 0, "energy_eV": 1.71}, "agreement": {"on_the_sign": "they agree", "spread_eV": 0.06, "spread_as_percent_of_the_mean_size": 3}}, "explaining_quantities": {"about": "These are for the first supercell, and the charges that came out stable, except those whose energy is only an estimate. Each functional relaxes from the last one's structure, and stops once it's predicted to gain under 8 meV more (16 in r²SCAN, after its first step), so distances may be a few hundredths of an Å off its own minimum, or still the last one's. One k-point can split bonds that should be equal, by as much as 6% for a soft centre in a narrow gap, and so a splitting of that size doesn't show a real distortion. A guest's move off its site may be false too. Orbitals are Kohn–Sham ones at the supercell's one k-point, which misses the band edges, and count from that functional's own valence-band top with no correction for the cell's charge, so they aren't transition levels. The nearest atoms needn't all be bonded.", "host_band_edges_on_r²SCAN+rVV10's_structure_with_the_mean_potentials_aligned": {"r²SCAN+rVV10": {"valence_band_top_eV": 0.0, "conduction_band_bottom_eV": 1.48}, "HSE06": {"valence_band_top_eV": -0.25, "conduction_band_bottom_eV": 1.75}}, "host_static_permittivity_in_r²SCAN_principal_values": [7.4, 12.0, 14.9], "r²SCAN+rVV10": {"moments_and_shares": "within VASP's atomic spheres", "nearest_atoms_of_the_replaced_atom_Å": {"Se": [2.4, 2.44, 2.46]}, "by_charge": {"+3": {"nearest_atoms_Å": {"Se": [2.28, 2.36, 2.46, 2.56, 2.64]}, "guest_off_its_site_Å": 0.78, "largest_move_of_a_host_atom_Å": 0.67, "the_cell's_moment_μB": 0, "highest_filled_orbital": {"eV": -0.12, "percent_on_the_guest": 1}, "lowest_empty_orbital": {"eV": 0.49, "percent_on_the_guest": 49}}, "+2": {"nearest_atoms_Å": {"Se": [2.29, 2.4, 2.53, 2.57, 2.6]}, "guest_off_its_site_Å": 0.81, "largest_move_of_a_host_atom_Å": 0.63, "the_cell's_moment_μB": 1, "moment_on_the_guest_μB": 0.73, "highest_filled_orbital": {"eV": 0.17, "percent_on_the_guest": 47}, "lowest_empty_orbital": {"eV": 0.91, "percent_on_the_guest": 46}}, "0": {"nearest_atoms_Å": {"Se": [2.41, 2.55, 2.55, 2.55, 2.58], "As": [2.59]}, "guest_off_its_site_Å": 0.88, "largest_move_of_a_host_atom_Å": 1.01, "the_cell's_moment_μB": 1, "moment_on_the_guest_μB": 0.78, "highest_filled_orbital": {"eV": 0.61, "percent_on_the_guest": 54}, "lowest_empty_orbital": {"eV": 1.23, "percent_on_the_guest": 14}}, "-1": {"is_settled": false, "nearest_atoms_Å": {"Se": [2.4, 2.48, 2.55, 2.57, 2.62], "As": [2.58]}, "guest_off_its_site_Å": 0.91, "largest_move_of_a_host_atom_Å": 1.0, "the_cell's_moment_μB": 2, "moment_on_the_guest_μB": 0.88, "highest_filled_orbital": {"eV": 0.8, "percent_on_the_guest": 23}, "lowest_empty_orbital": {"eV": 1.31, "percent_on_the_guest": 18}}, "-3": {"nearest_atoms_Å": {"Se": [2.4, 2.41, 2.51, 2.59, 2.67], "As": [2.53]}, "guest_off_its_site_Å": 0.82, "largest_move_of_a_host_atom_Å": 1.2, "the_cell's_moment_μB": 0, "highest_filled_orbital": {"eV": 1.05, "percent_on_the_guest": 52}, "lowest_empty_orbital": {"eV": 1.47, "percent_on_the_guest": 13}}}}, "HSE06": {"moments_and_shares": "Hirshfeld's and Voronoi's, in our DFT code", "nearest_atoms_of_the_replaced_atom_Å": {"Se": [2.38, 2.42, 2.44]}, "by_charge": {"+2": {"nearest_atoms_Å": {"Se": [2.3, 2.41, 2.53, 2.53, 2.58]}, "guest_off_its_site_Å": 0.84, "largest_move_of_a_host_atom_Å": 0.65, "the_cell's_moment_μB": 1, "moment_on_the_guest_μB": 0.74, "highest_filled_orbital": {"eV": 0.08, "percent_on_the_guest": 27}, "lowest_empty_orbital": {"eV": 1.46, "percent_on_the_guest": 31}}, "+1": {"nearest_atoms_Å": {"Se": [2.34, 2.51, 2.53, 2.55, 2.65]}, "guest_off_its_site_Å": 0.47, "largest_move_of_a_host_atom_Å": 0.94, "the_cell's_moment_μB": 2, "moment_on_the_guest_μB": 1.47, "highest_filled_orbital": {"eV": 0.41, "percent_on_the_guest": 36}, "lowest_empty_orbital": {"eV": 1.76, "percent_on_the_guest": 30}}, "0": {"nearest_atoms_Å": {"Se": [2.4, 2.52, 2.55, 2.56, 2.57], "As": [2.58]}, "guest_off_its_site_Å": 0.9, "largest_move_of_a_host_atom_Å": 1.0, "the_cell's_moment_μB": 1, "moment_on_the_guest_μB": 0.79, "highest_filled_orbital": {"eV": 0.58, "percent_on_the_guest": 36}, "lowest_empty_orbital": {"eV": 1.81, "percent_on_the_guest": 6}}, "-1": {"nearest_atoms_Å": {"Se": [2.39, 2.47, 2.55, 2.57, 2.59], "As": [2.57]}, "guest_off_its_site_Å": 0.9, "largest_move_of_a_host_atom_Å": 1.01, "the_cell's_moment_μB": 2, "moment_on_the_guest_μB": 0.83, "highest_filled_orbital": {"eV": 0.83, "percent_on_the_guest": 10}, "lowest_empty_orbital": {"eV": 1.85, "percent_on_the_guest": 10}}}}, "DD-RSH-CAM": {"moments_and_shares": "Hirshfeld's and Voronoi's, in our DFT code", "nearest_atoms_of_the_replaced_atom_Å": {"Se": [2.38, 2.42, 2.44]}, "by_charge": {"+2": {"nearest_atoms_Å": {"Se": [2.3, 2.41, 2.53, 2.54, 2.58]}, "guest_off_its_site_Å": 0.84, "largest_move_of_a_host_atom_Å": 0.65, "the_cell's_moment_μB": 1, "moment_on_the_guest_μB": 0.81, "highest_filled_orbital": {"eV": 0.0, "percent_on_the_guest": 20}, "lowest_empty_orbital": {"eV": 1.63, "percent_on_the_guest": 30}}, "+1": {"nearest_atoms_Å": {"Se": [2.34, 2.52, 2.54, 2.56, 2.65]}, "guest_off_its_site_Å": 0.47, "largest_move_of_a_host_atom_Å": 0.94, "the_cell's_moment_μB": 2, "moment_on_the_guest_μB": 1.56, "highest_filled_orbital": {"eV": 0.29, "percent_on_the_guest": 31}, "lowest_empty_orbital": {"eV": 1.85, "percent_on_the_guest": 33}}, "0": {"nearest_atoms_Å": {"Se": [2.39, 2.52, 2.54, 2.56, 2.58], "As": [2.58]}, "guest_off_its_site_Å": 0.9, "largest_move_of_a_host_atom_Å": 1.0, "the_cell's_moment_μB": 1, "moment_on_the_guest_μB": 0.86, "highest_filled_orbital": {"eV": 0.47, "percent_on_the_guest": 32}, "lowest_empty_orbital": {"eV": 1.97, "percent_on_the_guest": 6}}, "-1": {"nearest_atoms_Å": {"Se": [2.39, 2.47, 2.55, 2.57, 2.59], "As": [2.58]}, "guest_off_its_site_Å": 0.9, "largest_move_of_a_host_atom_Å": 1.01, "the_cell's_moment_μB": 2, "moment_on_the_guest_μB": 0.9, "highest_filled_orbital": {"eV": 0.83, "percent_on_the_guest": 6}, "lowest_empty_orbital": {"eV": 1.99, "percent_on_the_guest": 8}}}}}, "structure": {"host": {"relaxed_in": "r²SCAN+rVV10", "relaxed_by": "our DFT code", "cell": {"a": 4.322, "b": 9.996, "c": 12.807, "beta": 109.2}, "sites": [["As", "4e", 0.108, 0.1757, 0.4892], ["As", "4e", 0.3747, 0.1973, 0.7645], ["Se", "4e", 0.1281, 0.6193, 0.5974], ["Se", "4e", 0.3178, 0.0911, 0.3468], ["Se", "4e", 0.4401, 0.702, 0.3782]], "starting_structure": "a measured one from the Crystallography Open Database"}, "defect_in_r²SCAN+rVV10": {"supercell_vectors_Å": [[0.0, 9.996, 0.0], [0.104, 0.0, 12.094], [12.967, 0.0, 0.006]], "the_16_nearest_atoms_from_the_guest_by_charge_Å": {"+3": [["Se", 0.01, 2.01, -1.07], ["Se", 1.47, 0.42, 1.79], ["Se", 1.55, -1.27, -1.42], ["Se", -1.96, 0.36, 1.6], ["Se", -1.89, -1.31, -1.31], ["As", -1.76, 0.8, -2.58], ["As", 2.6, 0.7, -2.5], ["As", -3.74, -0.66, 0.3], ["As", 0.23, -0.5, 3.83], ["As", -0.55, -4.09, 0.58], ["Se", 0.05, 3.85, 1.63], ["Se", -0.39, -0.18, -4.27], ["Se", 4.1, 1.41, -0.76], ["Se", -2.08, -3.24, 2.29], ["Se", 2.24, -3.25, 2.25], ["Se", -4.4, 1.41, -0.67]], "+2": [["Se", -0.03, 2.04, -1.04], ["Se", 1.62, 0.25, 1.76], ["Se", 1.63, -1.23, -1.49], ["Se", -1.93, 0.34, 1.67], ["Se", -1.83, -1.29, -1.33], ["As", -1.7, 0.83, -2.59], ["As", 2.7, 0.74, -2.46], ["As", -3.67, -0.65, 0.29], ["As", 0.37, -0.43, 3.8], ["As", -0.45, -4.03, 0.6], ["Se", 0.12, 3.87, 1.63], ["Se", -0.28, -0.13, -4.26], ["Se", -1.99, -3.21, 2.31], ["Se", 4.2, 1.44, -0.72], ["Se", -4.3, 1.45, -0.67], ["Se", 2.3, -3.26, 2.28]], "0": [["Se", 0.72, 2.11, -0.89], ["Se", -1.84, 0.45, 1.7], ["Se", 1.75, -1.33, -1.29], ["Se", -1.68, -1.72, -0.86], ["Se", 1.69, 0.53, 1.87], ["As", -1.12, 1.13, -2.04], ["As", -3.5, -0.84, 0.48], ["As", 2.75, 0.63, -2.32], ["As", 0.48, -0.31, 3.79], ["Se", -0.16, -0.13, -3.96], ["As", -0.48, -4.13, 0.69], ["Se", 0.12, 3.82, 1.84], ["Se", -4.15, 1.25, -0.56], ["Se", -2.0, -3.27, 2.41], ["Se", 4.27, 1.46, -0.63], ["Se", 2.25, -3.2, 2.34]], "-1, not settled": [["Se", 0.66, 2.15, -0.83], ["Se", -1.74, 0.46, 1.71], ["Se", -1.69, -1.73, -0.82], ["Se", 1.82, -1.35, -1.21], ["As", -1.14, 1.13, -2.02], ["Se", 1.71, 0.52, 1.91], ["As", 2.73, 0.65, -2.25], ["As", -3.48, -0.81, 0.56], ["As", 0.47, -0.28, 3.82], ["Se", -0.15, -0.12, -3.91], ["As", -0.5, -4.12, 0.76], ["Se", 0.09, 3.81, 1.91], ["Se", -4.15, 1.26, -0.5], ["Se", 4.25, 1.47, -0.55], ["Se", -2.02, -3.27, 2.49], ["Se", 2.25, -3.18, 2.42]], "-3": [["Se", 0.34, 2.25, -0.77], ["Se", -1.53, 0.44, 1.81], ["Se", -1.62, -1.79, -0.69], ["As", -1.32, 1.0, -1.91], ["Se", 1.92, -1.27, -1.18], ["Se", 1.76, 0.58, 1.92], ["As", 2.66, 0.79, -2.16], ["As", 0.51, -0.19, 3.84], ["Se", -0.28, -0.11, -3.98], ["As", -3.78, -0.32, 1.34], ["As", -0.75, -3.97, 0.91], ["Se", -0.2, 3.87, 2.08], ["Se", 1.93, -3.07, 2.54], ["Se", -4.21, 1.51, -0.19], ["As", -0.81, -3.8, -2.28], ["Se", 4.19, 1.65, -0.47]]}}}, "notes": {"on all the methods": ["Charges from +3 to −3 were calculated, in a supercell of 60 atoms whose images lie 10.0 Å apart. There, at one mean-value k-point, away from Γ, VASP relaxed 152 defect structures with PBEsol, and then, with r²SCAN+rVV10, the best at each charge that the defect held. A relaxation stops, often at its first step in the second functional, once it is predicted to gain under 4 meV more in the first or 8 meV in the second (16 after its first step), and that gain is counted. One that runs out of steps may have up to 50 meV left. The size correction (after Kumagai and Oba) uses a static permittivity of 7.4 to 14.9 by axis. Of the structures in PBEsol, 68 began from random distortions on the reported site, at charges of +3, +2, +1, 0, −1, −2 and −3, and six of these came to no usable end. Where PBEsol left other forms near the best there, the lowest few were relaxed in r²SCAN+rVV10 too. Last, nine in PBEsol began from the best structure of a nearby charge. That stage, with its finds carried to nearby charges, lowered the first supercell's own state by 0.27 eV at 0, 0.12 eV at −1 and 0.13 eV at −3. Since the first supercell's size can decide between close structures, four more of them, at charges of +2, +1 and −2, were relaxed in r²SCAN+rVV10 in a larger one too. No clearly lower state came of that. Each of two sites of As had its own search through the charges. The numbers here are for the site As1, on which the defect costs least in r²SCAN+rVV10, to within 0.05 eV, at a charge of 0.", "The levels on the other site are only for information, and are from r²SCAN+rVV10's energies in the first supercell, counted from HSE06's valence-band top. On As2 it costs 0.32 eV more in mid-gap, and has (+2/+1) at 0.53 eV; (+1/0) at 0.98 eV; (0/−1) at 1.33 eV; (−1/−2) at 1.65 eV; (−2/−3) at 1.76 eV, though that isn't settled. On As2 the levels aren't settled, since at a charge of +3, +1 and −1 a rearrangement reached the far half of the cell. Started from the same rearrangement, the perfect supercell gains nothing that matters in PBEsol, so the rearrangement is the defect's own, and reaches too far for this cell. So a lower state on another site may have been missed.", "Only the nearest neighbours are listed, so longer bonds may be left out.", "An element's sites are numbered in the order in which the structure lists them.", "Every value leaves out spin–orbit coupling, which in r²SCAN+rVV10 hardly changes the host's gap. It is strong in the 5d shell of W, so any level or spin that involves that shell is less sure.", "The host was relaxed with its symmetry kept. On a coarser k-mesh that both codes took, VASP's gap with the supercell's PAW files differs from our DFT code's in HSE06 by −0.006 eV (−0.3%), and in DD-RSH-CAM by +0.011 eV (+0.5%).", "DD-RSH-CAM's share of exact exchange comes from the electronic permittivity in r²SCAN, and wasn't made self-consistent. Fitted to the screening in the random-phase approximation on r²SCAN's bands, its inverse range is 1.20 Å⁻¹.", "The search can still miss a lower structure. In 91 settled defects of a random sample, twelve further random starting structures at each charge that they held lowered the least energy at some Fermi level by over 0.1 eV in 11, in r²SCAN's first supercell. The median of those falls was 0.4 eV (17% of the gap), and the largest 1.9 eV. Counting unstable charges too, 27 of 424 states fell by over 0.1 eV. This record's values include no such further random structures.", "At a charge of 0, −1 and −3, the stage with random starts replaced the search's earlier state, for a gain of under 0.5 eV. That earlier state didn't go on to any larger supercell or hybrid, where it could be the lower. ", "To scale any error here, 0.1 eV is 5% of this crystal's gap in HSE06. The tests and other runs of ours that the methods' notes cite mostly used earlier builds of the programs."], "on r²SCAN+rVV10": ["Aligned by the mean electrostatic potential, HSE06's valence-band top lies 0.25 eV below r²SCAN+rVV10's, and its conduction-band bottom 0.26 eV above r²SCAN+rVV10's, whose gap is 1.48 eV with the supercell's settings. Unless it is said below, a deep level stays put while those edges move, so its depth changes by that edge's shift.", "With r²SCAN+rVV10, VASP also relaxed the states that are stable or nearly so in a larger supercell, of 120 atoms whose images lie 15.7 Å apart, and corrected them likewise. That changed their energies by −0.10 eV at +3, −0.02 eV at +2, +0.03 eV at +1, +0.01 eV at 0, +0.02 eV at −1, +0.14 eV at −2 and +0.06 eV at −3. In that cell they and the perfect crystal were last relaxed with four k-points in place of one, which by itself changed their energies by up to 0.06 eV. The results include those changes, while the structures and the relaxation that follows a capture are the first cell's. Any other charge takes the change of the nearest one that was repeated. Counting from the valence-band top, the first cell alone gave (+3/+2) at 0.00 eV; (+2/+1) at 0.60 eV; (+1/0) at 0.62 eV; (0/−1) at 1.37 eV; (−1/−3) at 1.94 eV.", "The level (+2/0) takes more than one electron at once, but there the charge +1 lies 0.02 eV higher, so near that a negative U isn't shown. The level (−1/−3) takes more than one electron at once (negative U), and there the charge −2 lies 0.12 eV higher.", "At a charge of +3, it has 5 Se at 2.28 to 2.64 Å, where As had 3 Se at 2.39 to 2.45 Å, and lies 0.8 Å off the site. At a charge of +2, with one unpaired electron and 71% of the atoms' spin on one W, it has 5 Se at 2.29 to 2.60 Å, where As had 3 Se at 2.39 to 2.45 Å, and lies 0.8 Å off the site. At a charge of 0, with one unpaired electron and 75% of the atoms' spin on one W, it has 5 Se at 2.41 to 2.58 Å and 1 As at 2.59 Å, where As had 3 Se at 2.39 to 2.45 Å, and lies 0.9 Å off the site, and 2 Se atoms have moved 0.8 to 1.0 Å off their sites. At a charge of −1, with two unpaired electrons and 55% of the atoms' spin on one W, it has 5 Se at 2.40 to 2.62 Å and 1 As at 2.58 Å, where As had 3 Se at 2.39 to 2.45 Å, and lies 0.9 Å off the site, and 3 Se atoms have moved 0.8 to 1.0 Å off their sites. At a charge of −3, it has 5 Se at 2.40 to 2.67 Å and 1 As at 2.53 Å, where As had 3 Se at 2.39 to 2.45 Å, and lies 0.8 Å off the site, and 3 Se atoms have moved 0.9 to 1.2 Å off their sites.", "At a charge of +2 the defect can capture an electron from the conduction-band bottom, which frees 1.35 eV. The atoms then move, by 10.0 amu^½ Å in mass-weighted distance, and give 0.38 eV to phonons, so the emission peaks at 0.97 eV. Of that relaxation, 0.03 eV is the correction for the cell's size, mostly for the ions' polarisation beyond it. The motion and its forces are only those within the cell. Any error in HSE06's gap passes into these energies. So this capture's relaxation probably includes a step from one well to another, which one pair of parabolas doesn't describe, and no phonon energy, Huang–Rhys factor, barrier or width is given. This capture is at the level (+2/+1), 0.65 eV above the valence-band top and 1.35 eV below the conduction-band bottom. That isn't among the levels above, since the state at a charge of +1 misses being stable by 0.02 eV where it comes nearest. In that state, with two unpaired electrons and 76% of the atoms' spin on one W, it has 5 Se at 2.33 to 2.68 Å, where As had 3 Se at 2.39 to 2.45 Å, and lies 0.5 Å off the site, and one Se atom has moved 1.0 Å towards the defect's site. This isn't the light of a transition within W's own d or f shells, which wasn't calculated. In our tests of an earlier version of this method in GaN, emission peaks were 0.15 to 0.9 eV too low, or 4 to 26% of its gap.", "Where W has a partly filled d or f shell, its levels are less sure, since r²SCAN misplaces such a shell. The spin isn't settled, since in the first supercell, with no unpaired electrons the charge of −1 lies only about 0.01 eV higher than with two. That near the valence-band top, and at so high a charge, (+3/+2) may not lie in the gap at all, given the error of the correction for the cell's size. That near the conduction-band bottom, and at so high a charge, (−1/−3) may not lie in the gap at all, given the error of the correction for the cell's size.", "The level (+3/+2) lies inside r²SCAN's own valence band, and would leave the gap if it moved with that edge to HSE06's. The level (−1/−3) lies inside r²SCAN's own conduction band, and would leave the gap if it moved with that edge to HSE06's.", "The chemical potentials rest on energies at 0 K in r²SCAN+rVV10, by our DFT code, of the elements, the host and any competing phases, each relaxed within its symmetry and searched for lower magnetic states in small cells. Those phases were picked from lists of known and predicted crystals by earlier calculations and learned potentials' estimates, so one may have been missed. Unmeasured cells that seem to be only the host with a little of the guest weren't counted."], "on HSE06": ["Our DFT code then relaxed the perfect cell and nine of the defect's structures in HSE06, on the same lattice but without dispersion forces. The perfect cell's atoms moved by up to 0.03 Å, which gained 0.11 eV, and the defect's structures were given the same moves beforehand. The valence-band top and the gap of 2.04 eV are HSE06's by our DFT code for the crystal's own cell, whose atoms were relaxed likewise, but on a k-mesh and with its symmetry kept. That widened the gap by 0.04 eV.", "At each structure's end our DFT code searched for a lower electronic state, with the net spin free. The atoms were held in that search, so it can miss a state that is lower only once they have moved. For the states that count it found none more than 0.03 eV lower.", "With r²SCAN+rVV10, VASP also relaxed the states that are stable or nearly so in a larger supercell, of 120 atoms whose images lie 15.7 Å apart, and corrected them likewise. That changed their energies by −0.10 eV at +3, −0.02 eV at +2, +0.03 eV at +1, +0.01 eV at 0, +0.02 eV at −1, +0.14 eV at −2 and +0.06 eV at −3. In that cell they and the perfect crystal were last relaxed with four k-points in place of one, which by itself changed their energies by up to 0.06 eV. HSE06 wasn't run in that cell, and its energies at those charges are given the same changes. Any other charge takes the change of the nearest one that was repeated.", "As the Fermi level rises through the gap, the defect's charge goes from +2 to +1, then 0, then −1. (+2/+1) lies 0.59 eV above the valence-band top and 1.45 eV below the conduction-band bottom. (+1/0) lies 0.72 eV above the valence-band top and 1.32 eV below the conduction-band bottom. (0/−1) lies 1.43 eV above the valence-band top and 0.61 eV below the conduction-band bottom.", "Counting from the valence-band top, the study from r²SCAN+rVV10's energies, in HSE06's gap of 2.00 eV on r²SCAN's structure, has (+3/+2) at 0.08 eV; (+2/0) at 0.63 eV; (0/−1) at 1.38 eV; (−1/−3) at 1.96 eV.", "At a charge of +2, with one unpaired electron and 68% of the atoms' spin on one W, it has 5 Se at 2.30 to 2.58 Å, where As had 3 Se at 2.38 to 2.44 Å, and lies 0.8 Å off the site. At a charge of +1, with two unpaired electrons and 70% of the atoms' spin on one W, it has 5 Se at 2.34 to 2.65 Å, where As had 3 Se at 2.38 to 2.44 Å, and lies 0.5 Å off the site, and one Se atom has moved 0.9 Å towards the defect's site. At a charge of 0, with one unpaired electron and 71% of the atoms' spin on one W, it has 5 Se at 2.40 to 2.57 Å and 1 As at 2.58 Å, where As had 3 Se at 2.38 to 2.44 Å, and lies 0.9 Å off the site, and 2 Se atoms have moved 0.8 to 1.0 Å off their sites. At a charge of −1, with two unpaired electrons and 65% of the atoms' spin on one W and one As, it has 5 Se at 2.39 to 2.59 Å and 1 As at 2.57 Å, where As had 3 Se at 2.38 to 2.44 Å, and lies 0.9 Å off the site, and 3 Se atoms have moved 0.8 to 1.0 Å off their sites.", "At a charge of −3 it can rearrange, but the best such structure that was found misses being stable by 0.17 eV where it comes nearest: it has 5 Se at 2.39 to 2.64 Å and 1 As at 2.53 Å, where As had 3 Se at 2.38 to 2.44 Å, and lies 0.8 Å off the site, and 2 Se atoms have moved 1.1 to 1.2 Å off their sites.", "The defect's own relaxation in HSE06 gained 0.04 eV at +3, 0.04 eV at +2, 0.03 eV at +1, 0.04 eV at 0, 0.03 eV at −1, 0.03 eV at −2 and 0.07 eV at −3.", "At a charge of +1 the defect can capture an electron from the conduction-band bottom, which frees 1.32 eV. The atoms then move, by 15.0 amu^½ Å in mass-weighted distance, and give 0.84 eV to phonons, so the emission peaks at 0.48 eV. Of that relaxation, 0.03 eV is the correction for the cell's size, mostly for the ions' polarisation beyond it. The motion and its forces are only those within the cell. Any error in HSE06's gap passes into these energies. So this capture's relaxation probably includes a step from one well to another, which one pair of parabolas doesn't describe, and no phonon energy, Huang–Rhys factor, barrier or width is given. With the atoms held, the captured electron's level lies near its band as the supercell's own run has that, which needn't be at the edge from which these energies count. So it may be mixed with that band's states, which would weaken the forces, and the phonons' energy, the Huang–Rhys factor and any emission's width aren't settled. This isn't the light of a transition within W's own d or f shells, which wasn't calculated. By these energies so much of what the capture frees goes to phonons that it would hardly give light, so its peak is only for information. This hybrid's light, as it's calculated here, wasn't checked against measurement.", "Where W has a partly filled d or f shell, its levels are less sure, since its starting structures and spins come from semilocal functionals, and a hybrid too can misplace such a shell.", "The charge +1 is stable by only 0.07 eV, which is within this method's error, so it may not be stable at all."], "on DD-RSH-CAM": ["Our DFT code then relaxed the perfect cell and nine of the defect's structures in DD-RSH-CAM, on the same lattice but without dispersion forces. The perfect cell's atoms moved by up to 0.03 Å, which gained 0.12 eV, and the defect's structures were given the same moves beforehand. The valence-band top and the gap of 2.16 eV are DD-RSH-CAM's by our DFT code for the crystal's own cell, whose atoms were relaxed likewise, but on a k-mesh and with its symmetry kept. That widened the gap by 0.04 eV. DD-RSH-CAM's share of exact exchange falls from 100% at short range to 11% at long range, which is the inverse of the crystal's electronic permittivity, and is half way between at 0.4 Å.", "At each structure's end our DFT code searched for a lower electronic state, with the net spin free. The atoms were held in that search, so it can miss a state that is lower only once they have moved. For the states that count it found none more than 0.03 eV lower.", "With r²SCAN+rVV10, VASP also relaxed the states that are stable or nearly so in a larger supercell, of 120 atoms whose images lie 15.7 Å apart, and corrected them likewise. That changed their energies by −0.10 eV at +3, −0.02 eV at +2, +0.03 eV at +1, +0.01 eV at 0, +0.02 eV at −1, +0.14 eV at −2 and +0.06 eV at −3. In that cell they and the perfect crystal were last relaxed with four k-points in place of one, which by itself changed their energies by up to 0.06 eV. DD-RSH-CAM wasn't run in that cell, and its energies at those charges are given the same changes. Any other charge takes the change of the nearest one that was repeated.", "As the Fermi level rises through the gap, the defect's charge goes from +2 to +1, then 0, then −1. (+2/+1) lies 0.57 eV above the valence-band top and 1.59 eV below the conduction-band bottom. (+1/0) lies 0.87 eV above the valence-band top and 1.29 eV below the conduction-band bottom. (0/−1) lies 1.50 eV above the valence-band top and 0.65 eV below the conduction-band bottom.", "Counting from the valence-band top, the study from r²SCAN+rVV10's energies, in HSE06's gap of 2.0 eV, has (+3/+2) at 0.08 eV; (+2/0) at 0.63 eV; (0/−1) at 1.38 eV; (−1/−3) at 1.96 eV. That puts (+3/+2) 1.91 eV, (+2/0) 1.37 eV, (0/−1) 0.62 eV and (−1/−3) 0.04 eV below HSE06's conduction-band bottom.", "At a charge of +2, with one unpaired electron and 70% of the atoms' spin on one W, it has 5 Se at 2.30 to 2.58 Å, where As had 3 Se at 2.38 to 2.44 Å, and lies 0.8 Å off the site. At a charge of +1, with two unpaired electrons and 72% of the atoms' spin on one W, it has 5 Se at 2.34 to 2.65 Å, where As had 3 Se at 2.38 to 2.44 Å, and lies 0.5 Å off the site, and one Se atom has moved 0.9 Å towards the defect's site. At a charge of 0, with one unpaired electron and 71% of the atoms' spin on one W, it has 5 Se at 2.39 to 2.58 Å and 1 As at 2.58 Å, where As had 3 Se at 2.38 to 2.44 Å, and lies 0.9 Å off the site, and 2 Se atoms have moved 0.8 to 1.0 Å off their sites. At a charge of −1, with two unpaired electrons and 66% of the atoms' spin on one W and one As, it has 5 Se at 2.39 to 2.59 Å and 1 As at 2.58 Å, where As had 3 Se at 2.38 to 2.44 Å, and lies 0.9 Å off the site, and 3 Se atoms have moved 0.8 to 1.0 Å off their sites.", "At a charge of −3 it can rearrange, but the best such structure that was found misses being stable by 0.06 eV where it comes nearest: it has 5 Se at 2.39 to 2.64 Å and 1 As at 2.53 Å, where As had 3 Se at 2.38 to 2.44 Å, and lies 0.8 Å off the site, and 2 Se atoms have moved 1.1 to 1.2 Å off their sites.", "The defect's own relaxation in DD-RSH-CAM gained 0.04 eV at +3, 0.04 eV at +2, 0.04 eV at +1, 0.05 eV at 0, 0.03 eV at −1, 0.04 eV at −2 and 0.07 eV at −3.", "At a charge of +1 the defect can capture an electron from the conduction-band bottom, which frees 1.29 eV. The atoms then move, by 14.9 amu^½ Å in mass-weighted distance, and give 0.77 eV to phonons, so the emission peaks at 0.53 eV. Of that relaxation, 0.02 eV is the correction for the cell's size, mostly for the ions' polarisation beyond it. The motion and its forces are only those within the cell. Any error in DD-RSH-CAM's gap passes into these energies. So this capture's relaxation probably includes a step from one well to another, which one pair of parabolas doesn't describe, and no phonon energy, Huang–Rhys factor, barrier or width is given. With the atoms held, the captured electron's level lies near its band as the supercell's own run has that, which needn't be at the edge from which these energies count. So it may be mixed with that band's states, which would weaken the forces, and the phonons' energy, the Huang–Rhys factor and any emission's width aren't settled. This isn't the light of a transition within W's own d or f shells, which wasn't calculated. This hybrid's light, as it's calculated here, wasn't checked against measurement.", "Where W has a partly filled d or f shell, its levels are less sure, since its starting structures and spins come from semilocal functionals, and a hybrid too can misplace such a shell."]}, "run_times": ["HSE06 single point, with a search for lower states, in our DFT code, 2 runs (60 atoms): 424 to 1,874 s each on 8 vCPUs (Intel Xeon).", "HSE06 relaxation, with a search for lower states, in our DFT code, 10 runs (60 atoms): 377 to 2,925 s each on 8 vCPUs (AMD EPYC, Intel Xeon).", "HSE06 band edges of the host in our DFT code, 2 runs (20 atoms): 47 to 55 s each on 16 vCPUs (AMD EPYC, Intel Xeon).", "HSE06 relaxation of the host's own cell in our DFT code (20 atoms): 133 s on 8 vCPUs (Intel Xeon).", "DD-RSH-CAM single point, with a search for lower states, in our DFT code, 2 runs (60 atoms): 515 to 1,503 s each on 8 vCPUs (AMD EPYC).", "DD-RSH-CAM relaxation, with a search for lower states, in our DFT code, 10 runs (60 atoms): 1,051 to 4,986 s each on 8 vCPUs (AMD EPYC, Intel Xeon).", "DD-RSH-CAM band edges of the host in our DFT code, 2 runs (20 atoms): 36 to 51 s each on 16 vCPUs (AMD EPYC).", "DD-RSH-CAM relaxation of the host's own cell in our DFT code (20 atoms): 84 s on 8 vCPUs (AMD EPYC).", "HSE06 single point of a reference in our DFT code, 2 runs (1 to 2 atoms): 14 to 73 s each on 8 vCPUs (AMD EPYC, Intel Xeon).", "r²SCAN+rVV10 single point, with a search for lower states, in our DFT code, 6 runs (60 atoms): 83 to 461 s each on 8 vCPUs (AMD EPYC, Intel Xeon).", "r²SCAN+rVV10 single point of a reference in our DFT code, 2 runs (1 to 2 atoms): 3 to 7 s each on 8 vCPUs (AMD EPYC, Intel Xeon).", "G₀W₀ of the host in our DFT code (20 atoms): 68 s on 16 vCPUs (Intel Xeon).", "G₀W₀ of a doped supercell in our DFT code (60 atoms): 112 s on 16 vCPUs (AMD EPYC)."]}